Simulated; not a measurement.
{"formula": "Y2Mg3", "space_group": "P4/mmm", "property": "Bader charges", "method": {"name": "r²SCAN, with Bader's analysis of the density", "program": "our DFT code", "known_error": "In our tests on over 100 crystals, our DFT code's and VASP's mean charges of an element differed by 0.01 e in the median, and by about 0.3 e at most, in perchlorates, where our DFT code's match a calculation with all the electrons."}, "notes": ["Sites are numbered by element in the order of the structure's list, and are given only where an element's atoms differ by 0.05 e or more.", "A Bader charge is not an oxidation state: in a salt it's usually smaller, and in an alloy it also counts how the atoms share the space.", "Our own script averages the atoms' charges, and gives any maximum of the density on a bond between two like atoms of a non-metal or metalloid to those atoms.", "Electrons between the atoms, as in an electride, count as an atom's unless the density has a maximum there."], "caution": "The crystal's structure or ground state is in some doubt; see the notes after the results.", "structure": {"cell": {"a": 3.75, "c": 18.975}, "sites": [["Y", "2g", 0, 0, 0.1958], ["Y", "2g", 0, 0, 0.3971], ["Mg", "1a", 0, 0, 0], ["Mg", "1d", 0.5, 0.5, 0.5], ["Mg", "2h", 0.5, 0.5, 0.089], ["Mg", "2h", 0.5, 0.5, 0.2963]], "relaxed_in": "r²SCAN", "starting_structure": "a calculated one from the Alexandria database"}, "values": {"mean_charges_e": {"Y": 0.96, "Mg": -0.64}, "charges_of_unlike_sites_e": {"Mg1": -0.15, "Mg2": -0.97, "Mg3": -0.48, "Mg4": -0.88}, "mean_basin_volumes_Å3": {"Y": 23.9, "Mg": 28.6}}, "ground_state": {"method": "r²SCAN", "program": "our DFT code", "energy_above_hull_meV_per_atom": 20, "magnetic_order": "ferrimagnetic", "kind_of_order_is_decided_in_this_method": false}, "notes_on_the_results": {"notes": ["The remaining notes are on the crystal's structure and ground state.", "The magnetic order is undecided, since a rougher run with opposed spins, which are slight within the atomic spheres, ended near or below parallel spins and wasn't followed up. DFT often gives a metal weak moments that the real one lacks, so this one's may not be real."]}, "run_times": {"this_property": ["Our DFT code, r²SCAN single point with Bader charges (10 atoms, 507 k-points, spin-polarised): 36 s on 16 vCPUs (AMD EPYC)."]}}